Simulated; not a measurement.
{"formula": "K2Na(NH2)3", "space_group": "P4_2/m", "property": "surface energy and band edges", "of": {"face": "(1 0 0)", "terminations": ["2 H, with 2 H at 0.63 Å, 2 N at 0.90 Å, 2 H at 1.32 Å, NaN (out of NaNH2) at 1.91 Å and 4 K at 3.07 Å beneath it as cut", "Na, with 2 H (out of NaNH2) at 0.23 Å, 2 H at 0.50 Å, 3 N at 0.66 Å, 2 H at 1.39 Å and 4 K at 2.55 Å beneath it as cut"]}, "method": {"name": "r²SCAN on a slab, with HSE06 for the band edges that are marked so", "program": "dft", "known_error": "In our tests on ten faces, ionisation energies were on average 0.4 eV off in HSE06 and 0.8 in r²SCAN, and up to 1.1 and 1.7 too low (MgO), and seven faces' affinities 0.3 and 0.4 eV off on average, and up to 0.9 and 1.2; the surface energy is untested."}, "notes": ["The band edges are the crystal's own, and leave out the face's states in the gap, which either side may hold.", "The cut isn't flat, but goes round some atoms.", "The slab's two sides differ, so its energy and stress are their means, and any pair of numbers is in the order of the terminations.", "The slab is bare and stoichiometric. A learned potential (PET-OMat) chose its cut and starting positions, from which r²SCAN relaxed it, with its middle held. A reconstruction may have been missed.", "The remaining notes are on the crystal's structure and ground state.", "The gap in r²SCAN is typically 20 to 30% too narrow, by our tests."], "caution": "Some of these results are doubtful; see the notes after them.", "values": {"mean_surface_energy_J_per_m2": 0.28, "ionisation_energy_eV": [4.97, 4.23], "electron_affinity_eV": [2.35, 1.62], "ionisation_energy_hse06_eV": [5.61, 4.88], "electron_affinity_hse06_eV": [2.1, 1.37], "filled_surface_states_above_valence_top_eV": 0.63, "mean_tensile_surface_stress_averaged_over_directions_N_per_m": 0.0, "outer_atoms_move_out_from_slab_middle_A": [{"H": -0.46}, {"Na": 0.03}]}, "structure": {"cell": {"a": 6.995, "c": 12.298}, "sites": [["K", "2a", 0, 0, 0], ["K", "2f", 0.5, 0.5, 0.25], ["K", "4i", 0, 0.5, 0.152], ["Na", "4j", 0.3647, 0.3287, 0], ["N", "4j", 0.2749, 0.6599, 0], ["N", "8k", 0.1894, 0.7324, 0.3356], ["H", "8k", 0.0611, 0.668, 0.3521], ["H", "8k", 0.1512, 0.8344, 0.2802], ["H", "8k", 0.2501, 0.2927, 0.4351]], "relaxed_in": "r²SCAN", "starting_structure": "a measured one from the Crystallography Open Database", "slab": {"atoms": 144, "thickness_A": 21.0, "surface_cell": {"a": 7.0, "b": 12.3, "gamma": 90.0}}}, "ground_state": {"method": "r²SCAN", "program": "dft", "energy_above_hull_meV_per_atom": 0, "magnetic_order": "none"}, "notes_on_the_results": {"notes": ["Relaxing moves H atoms by up to 1.0 Å, so the values are of a face that has rearranged, and may no longer end as it was cut.", "The cut breaks 5.8 K–N (2.91 to 3.06 Å) and 2.3 Na–N (2.52 Å) bonds per nm², besides 7.0 K–N (3.08 to 3.63 Å) contacts, for the two new faces together.", "Another cut of this face gives 0.28 J/m², as the mean of its two sides.", "Another cut of this face gives 0.3 J/m²."]}, "run_times": {"this_property": ["The learned potential PET-OMat, first guess at the structure, which DFT may not use (48 atoms): 16 s on 4 vCPUs (Intel Xeon).", "The learned potential PET-OMat, screening and relaxations of candidate slabs, 5 runs: from 5.3 min (at most 128 atoms, 1 face) to 30 min (at most 200 atoms, 10 faces) on 16 vCPUs (AMD EPYC), summing to 58 min.", "r²SCAN relaxation in a fixed cell, 10 runs (cell with vacuum): from 41 s (96 atoms, 6 k-points, 7 steps) to 2.7 min (240 atoms, 4 k-points, 6 steps) on 16 vCPUs (AMD EPYC), summing to 14 min.", "r²SCAN single point, 26 runs: from 11 s (96 atoms, 2 k-points, cell with vacuum) to 4.1 min (144 atoms, 32 k-points, cell with vacuum) on 16 vCPUs (AMD EPYC), summing to 21 min.", "r²SCAN single point, 3 runs (48 atoms): from 15 s (18 k-points) to 22 s (24 k-points) on 4 vCPUs (AMD EPYC), summing to 55 s.", "r²SCAN single point with band energies, 5 runs (6 k-points, cell with vacuum): from 65 s (144 atoms, bands at 17 k-points) to 3.8 min (240 atoms, bands at 14 k-points) on 16 vCPUs (AMD EPYC), summing to 10 min.", "r²SCAN single point with band energies, 2 runs (48 atoms, 18 k-points, bands at 1 k-point): 15 s each on 4 vCPUs (AMD EPYC).", "HSE06 single point with band energies (48 atoms, 18 k-points, bands at 1 k-point): 23 s on 16 vCPUs (AMD EPYC).", "HSE06 single point, 5 runs (2 k-points, cell with vacuum): from 36 s (96 atoms) to 2.2 min (144 atoms) on 16 vCPUs (AMD EPYC), summing to 5.0 min.", "Together these used 29 vCPU-hours.", "These runs were for 7 cuts of its faces together."]}}